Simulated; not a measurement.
{"formula": "LiFeAsO4", "space_group": "Pnma", "property": "relaxed structure and formation energy", "method": {"name": "r²SCAN+U (U = 2.5 eV on Fe)", "program": "dft", "known_error": "On oxides and halides with a U in our tests, it missed measured formation enthalpies by 0.03 eV per atom and volumes by 1% on average. Its competing phases and elements may have used one too. Put on one zero, their energies agreed within 0.13 meV per atom in nine of ten, but about one magnetic run in fifty ended in another state."}, "notes": ["A learned potential took the relaxation's first steps, and DFT finished it. No distortion of lower symmetry was looked for, except any that an order of spins or orbitals brings, so the crystal may be unstable against one.", "The hull is built from a list of measured and predicted phases of these elements, in the same method. Most of those were relaxed by a learned potential and then loosely by DFT, which in a few left the potential's cell as it was.", "The energies of the metals with a U, and of O₂, F₂ and Cl₂, each have a shift that is fitted to measured formation enthalpies.", "A label such as O1 counts that element's sites, in the structure's order.", "The formation energy is relative to bcc Li, Fe's fitted energy, black As (not its usual form) and O₂'s fitted energy.", "Our list of phases has no other structure of this formula, so none was compared.", "In our tests on oxides, the gap in r²SCAN with a U missed measured ones by 0.5 eV on average, and was about as often too wide as too narrow.", "r²SCAN+U can choose the wrong magnetic order, or give one to a crystal that really has none."], "caution": "Some of these results are doubtful; see the notes after them.", "structure": {"cell": {"a": 10.591, "b": 6.082, "c": 4.872}, "sites": [["Li", "4a", 0, 0, 0], ["Fe", "4c", 0.2223, 0.25, 0.4836], ["As", "4c", 0.4069, 0.25, 0.9327], ["O", "4c", 0.0521, 0.25, 0.7124], ["O", "4c", 0.407, 0.25, 0.2767], ["O", "8d", 0.1692, 0.5335, 0.2823]], "relaxed_in": "r²SCAN+U (U = 2.5 eV on Fe)", "before_relaxation": {"source": "a calculated one from the Materials Project", "space_group": "Pnma", "cell": {"a": 10.733, "b": 6.168, "c": 4.953}, "sites": [["Li", "4a", 0, 0, 0], ["Fe", "4c", 0.223, 0.25, 0.4888], ["As", "4c", 0.4065, 0.25, 0.9358], ["O", "4c", 0.0525, 0.25, 0.71], ["O", "4c", 0.4061, 0.25, 0.281], ["O", "8d", 0.1694, 0.5327, 0.283]]}}, "values": {"formation_energy_eV_per_atom": -1.787, "energy_above_hull_meV_per_atom": 7, "band_gap_eV": 2.14, "gap_is_direct": false, "least_direct_gap_eV": 2.19, "density_g_per_cm3": 4.27, "volume_Å3_per_atom": 11.21, "magnetic_order": "antiferromagnetic", "kind_of_order_is_decided_in_this_method": true, "net_moment_μB_per_formula_unit": 0.0, "dimensions_of_bonding": 3, "is_polar": false, "nearest_neighbours_Å": {"As–O": 1.68, "Fe–O": 2.06, "Li–O": 2.11}, "neighbours": {"Li": "6 O (2 at 2.11, 2 at 2.14 and 2 at 2.27 Å) [LiO₆ octahedron, angles 75 to 105°]", "Fe": "6 O at 2.06 to 2.27 Å [FeO₆ octahedron, uneven bonds, angles 71 to 113°]", "As": "4 O (1 at 1.68, 1 at 1.69 and 2 at 1.71 Å) [AsO₄ tetrahedron, angles 101 to 115°]", "O1": "1 As at 1.69 Å, 1 Fe at 2.12 Å and 2 Li at 2.14 Å", "O2": "1 As at 1.68 Å, 2 Li at 2.11 Å and 1 Fe at 2.20 Å", "O3": "1 As at 1.71 Å, 2 Fe at 2.06 and 2.27 Å and 1 Li at 2.27 Å"}, "shortest_distances_of_other_pairs_Å": {"Li–Li": 3.04, "Li–Fe": 3.31, "Fe–Fe": 3.94}, "lowest_mixture_of_other_formulas": [{"formula": "Li3AsO4", "space_group": "Pmn2_1", "share_of_atoms": 0.381, "formation_energy_eV_per_atom": -2.161, "structure_is_from": "the Materials Project"}, {"formula": "Fe2O3", "space_group": "R-3c", "share_of_atoms": 0.265, "formation_energy_eV_per_atom": -1.703, "structure_is_from": "the Materials Project"}, {"formula": "Fe7(AsO4)6", "space_group": "P-1", "share_of_atoms": 0.196, "formation_energy_eV_per_atom": -1.559, "structure_is_from": "the Materials Project"}, {"formula": "As2O3", "space_group": "P2_1/c", "share_of_atoms": 0.159, "formation_energy_eV_per_atom": -1.354, "structure_is_from": "the Materials Project"}], "energy_above_that_mixture_meV_per_atom": 7}, "notes_on_the_results": {"notes": ["Through its 6 O, Li shares edges with 2 Li, 2 Fe and 2 As, and corners with 4 Fe and 2 As. Through its 6 O, Fe shares edges with 2 Li and 1 As, and corners with 4 Li, 4 Fe (Fe–O–Fe 131°) and 4 As. Through its 4 O, As shares edges with 2 Li and 1 Fe, and corners with 2 Li and 4 Fe.", "The relaxed crystal is itself among the listed phases, one from the Materials Project, and the Materials Project or the COD lists a sample in its space group.", "Occupations of the d shells' natural orbitals, out of 1 for each spin, with U = 2.5 eV on Fe: Fe, majority 1.00 × 3, 0.99 × 2 and minority 0.99, 0.09 × 2, 0.04, 0.03.", "The electrons with a U may settle in several states, and this is the lowest that a search found in this cell.", "The band gap is indirect, from the zone-boundary point k = (0, 0.5, 0.5) to Γ. The least direct gap lies at Γ. Here k is in the reciprocal axes of the conventional cell."]}, "run_times": {"relaxation_and_ground_state": ["The learned potential PET-OMat, first guess at the structure, which DFT may not use (28 atoms): 9 s on 4 vCPUs (AMD EPYC).", "r²SCAN+U single point, 10 runs (28 atoms): from 16 s (36 k-points, light settings) to 47 s (36 k-points, spin-polarised, light settings) on 4 vCPUs (AMD EPYC), summing to 5.8 min.", "r²SCAN+U single point, 13 runs (spin-polarised): from 12 s (28 atoms, 36 k-points, light settings) to 50 s (28 atoms, 120 k-points) on 16 vCPUs (AMD EPYC), summing to 4.5 min.", "r²SCAN+U search for the lowest filling of the orbitals, 2 runs (28 atoms, 8 k-points, spin-polarised, light settings): 31 s to 2.0 min each on 4 vCPUs (AMD EPYC).", "r²SCAN+U relaxation (28 atoms, 36 k-points, spin-polarised, 6 steps): 19 s on 16 vCPUs (AMD EPYC).", "r²SCAN+U single point with band energies, 2 runs (28 atoms, 120 k-points, spin-polarised): 37 s (bands at 15 k-points) and 53 s (bands at 68 k-points) on 16 vCPUs (AMD EPYC).", "Together these used 2.2 vCPU-hours."]}}